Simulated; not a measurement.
{"formula": "CsTaVS5", "space_group": "P-1", "property": "magnetic ground state among collinear orders", "method": {"name": "r²SCAN+rVV10", "program": "dft", "known_error": "On insulators without a U in our tests, it told rightly whether a magnet has a net moment or is an antiferromagnet in 124 of 135, missed measured ordered moments by 0.4 μB on average, and gave an order to 9 of 22 that really have none. Its competing phases and elements may have used any of our builds. Put on one zero, their energies agreed within 0.13 meV per atom in nine of ten, but about one magnetic run in fifty ended in another state."}, "notes": ["The moments are spins alone, and a site's is that within a sphere whose radius is about 0.4 of its atom's shortest bond.", "A label such as S3 counts that element's sites, in the structure's order.", "The values with spin–orbit coupling rest on a further run, with no atom moved and the spins started along c. All the others leave it out.", "Without a U, the gap in r²SCAN+rVV10 of a compound with moments on an open d shell can be several times too narrow."], "caution": "Some of these results are doubtful; see the notes after them.", "structure": {"cell": {"a": 7.125, "b": 7.552, "c": 8.992, "alpha": 64.34, "beta": 88.41, "gamma": 71.71}, "sites": [["Cs", "2i", 0.0981, 0.1672, 0.1812], ["Ta", "2i", 0.2574, 0.4647, 0.499], ["V", "2i", 0.4904, 0.5304, 0.1496], ["S", "2i", 0.0815, 0.2474, 0.5275], ["S", "2i", 0.187, 0.6799, 0.2007], ["S", "2i", 0.2726, 0.3624, 0.7974], ["S", "2i", 0.4234, 0.7213, 0.5285], ["S", "2i", 0.4289, 0.7605, 0.877]], "relaxed_in": "r²SCAN+rVV10", "starting_structure": "a calculated one from the Open Quantum Materials Database"}, "values": {"magnetic_order": "antiferromagnetic", "kind_of_order_is_decided_in_this_method": false, "net_moment_μB_per_formula_unit": 0.0, "site_moments_μB": {"Ta": [0.04, -0.04], "V": [0.88, -0.88], "S3": [0.03, -0.03], "S5": [0.06, -0.06]}, "with_spin_orbit": {"sizes_of_spin_moments_μB": {"V": 0.88}}, "without_it_on_the_same_k_points": {"sizes_of_spin_moments_μB": {"V": 0.88}}, "list_of_orders": [{"order": "the ground state's order (spins opposed in none of the V–V pairs at 2.91 Å, none at 6.12 Å, none at 6.45 Å and all at 7.13 Å)", "energy_meV_per_magnetic_atom": -0.7}, {"order": "spins opposed in none of the V–V pairs at 2.91 Å, none at 6.12 Å, all at 6.45 Å and all at 7.13 Å", "energy_meV_per_magnetic_atom": -0.6}, {"order": "spins opposed in none of the V–V pairs at 2.91 Å, none at 6.12 Å, all at 6.45 Å and none at 7.13 Å", "energy_meV_per_magnetic_atom": 0.0}, {"order": "parallel spins", "energy_meV_per_magnetic_atom": 0}, {"order": "spins opposed in all of the V–V pairs at 2.91 Å, all at 6.12 Å, all at 6.45 Å and none at 7.13 Å (0.4 μB on V)", "energy_meV_per_magnetic_atom": 96}]}, "ground_state": {"method": "r²SCAN+rVV10", "program": "dft", "energy_above_hull_meV_per_atom": 50}, "notes_on_the_results": {"notes": ["By their coarse meshes of k-points, the list's energies can be several meV off.", "The magnetic order is undecided, since the lowest states are too close to rank with confidence. One of them has a net moment of 1.0 μB per formula unit, and the values are for another. Spins are parallel out to 6.45 Å, and opposed in all of the V–V pairs at 7.13 Å and in none at 7.55 Å. The spins form alternating (100) layers, 6.7 Å apart.", "This is the lowest state found from 22 collinear starts. The list's distances and energies, per V, are from rougher runs with fewer k-points, on the structure relaxed from parallel spins. With the full k-points, and relaxed only where that promised a gain, this state lies 0.7 meV per V below parallel spins. Relaxing this order promised next to no gain, so its structure is the one to which the parallel start relaxed. The gap depends on the order: in r²SCAN+rVV10 and on the same k-points, another state, with a net moment of 1.0 μB per formula unit, has a gap that is 0.11 eV narrower. The list leaves out further states, from +3.2 up."]}}